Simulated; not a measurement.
{"material": "amorphous Si₅₉Zn₂₆B₁₅ oxide", "family": "silicate glasses and oxynitrides", "design": {"base": "Si", "second": "B", "second_percent": 15, "third": "Zn", "third_percent": 26, "fourth": null, "fourth_percent": 0, "nitrogen": 0}, "nominal_atomic_percent": {"B": 5.63, "O": 62.48, "Si": 22.14, "Zn": 9.76}, "method": "One cell of this glass, which learned potentials quenched from the melt and DFT then relaxed. One cell's values scatter about the glass's. Springs kept the hot anions from pairing. So fast a quench leaves more disorder than a real glass has, and the composition may really crystallise or unmix. VASP then calculated the cells in r²SCAN+rVV10 at one k-point, without spin. A cell counts as relaxed if no force is over 0.15 eV/Å. A learned potential proposes how the ions follow a strain or a field, and directions in which it slides are pinned. That can leave one cell's modulus a fifth too high. The moduli are Voigt's averages, an upper bound. Neighbours are counted within 1.32 times the cation's usual distance to its three nearest anions, and their means are over the cations. The mean bond length averages each kind of bond's median. The formation energy is from the elements' crystals and molecules, whose runs had their own cutoff and k-meshes, with no correction. The electrons' responses are plain r²SCAN's. The spectrum is of independent electrons on a finer mesh, with the empty bands raised by HSE06's shift. Tauc's line is fitted where α is 30,000 to 200,000 per cm, and no gap is given where it ends well below the cells' lowest transitions. The index is at 633 nm, from ε∞ in a finite field, with that spectrum's dispersion.", "check_against_measurements": {"summary": "Against measurements on dense films and bulk glasses of oxides and oxynitrides, this method's mean error, and its root-mean-square error in a change, were: density 1% low and 5% (45 cases); Young's modulus 18% low and 21% (29 cases); index 1% high and 3% (34 cases); dielectric constant κ 3% low and 37% (76 cases); Tauc gap 13% low and 23% (31 cases, and 1 with no value). Over amorphous materials of all sorts, they were 1% high and 2% for 50 bond lengths, and 1% high and 13% for 53 coordination numbers. No formation energy or thermal conductivity was compared.", "properties": {"density": {"bar": "met", "least_change_taken_as_resolved": "12%"}, "Young's modulus": {"bar": "missed, with an error in a change of 21% (23% among films), against a bar of 11% and 64% for predicting no change", "least_change_taken_as_resolved": "26%"}, "refractive index": {"bar": "missed, with an error in a change of 4.1% among films, against a bar of 3.5% and 19% for predicting no change", "least_change_taken_as_resolved": "7%"}, "dielectric constant κ": {"bar": "missed, with an error in a change of 37% (45% among films), against a bar of 15% and 90% for predicting no change", "least_change_taken_as_resolved": "45%"}, "Tauc gap": {"bar": "missed, with an error in a change of 23%, against a bar of 9% and 39% for predicting no change", "least_change_taken_as_resolved": "26%"}, "mean bond length": {"bar": "missed, with an error in a change of 2.7% among films, against a bar of 2% and 22% for predicting no change", "least_change_taken_as_resolved": "4%"}, "mean coordination number": {"bar": "missed, with an error in a change of 13% (15% among films), against a bar of 10% and 69% for predicting no change", "least_change_taken_as_resolved": "17%"}}}, "atoms_in_the_cell": {"B": 6, "O": 63, "Si": 22, "Zn": 10}, "density_g_per_cm3": 3.011, "youngs_modulus_gpa": 60.611, "mean_coordination": 4.0, "mean_bond_length_angstrom": 1.718, "formation_energy_ev_per_atom": -2.6, "static_dielectric_constant": 6.31, "refractive_index": 1.592, "tauc_gap_ev": 5.061, "bulk_modulus_gpa": 48.09, "shear_modulus_gpa": 23.494, "electronic_dielectric_constant": 2.5, "hse06_gap_between_levels_at_gamma_ev": 5.066, "failures": [], "structure_from_the_learned_potential": {"cubic_cell_side_angstrom": 10.916, "positions_angstrom": {"B": [[9.548, 10.28, 2.026], [0.716, 6.243, 2.322], [6.467, 5.728, 4.148], [5.754, 7.074, 2.12], [5.818, 3.134, 1.533], [4.927, 3.956, 8.723]], "O": [[8.979, 3.987, 2.246], [10.099, 7.056, 6.636], [0.409, 0.715, 4.209], [9.814, 4.755, 5.643], [8.096, 5.74, 7.688], [8.793, 0.533, 2.097], [3.2, 6.354, 10.703], [9.427, 7.818, 10.19], [8.311, 0.226, 8.636], [5.261, 8.571, 4.58], [10.324, 0.743, 10.436], [6.391, 7.778, 1.167], [2.727, 1.693, 3.569], [0.563, 5.73, 3.578], [0.871, 3.305, 4.604], [3.287, 8.325, 8.844], [10.376, 9.491, 5.63], [4.028, 3.395, 9.536], [0.987, 7.048, 9.41], [8.207, 5.823, 0.43], [6.744, 2.648, 2.488], [7.545, 0.065, 4.591], [5.474, 2.216, 0.572], [7.164, 1.599, 6.669], [5.649, 5.052, 9.134], [0.757, 9.345, 10.446], [0.62, 2.436, 2.129], [7.965, 1.784, 10.678], [5.739, 6.029, 5.281], [5.105, 0.349, 3.432], [10.419, 4.952, 8.298], [3.696, 0.21, 5.643], [10.913, 10.487, 1.709], [1.225, 0.267, 6.662], [10.627, 6.008, 1.416], [4.8, 2.476, 4.979], [10.04, 3.931, 10.803], [3.548, 4.638, 5.754], [9.583, 2.544, 8.697], [8.517, 2.472, 4.386], [2.899, 2.343, 6.818], [6.732, 8.274, 9.337], [5.345, 4.362, 1.547], [9.612, 0.96, 6.155], [5.215, 3.596, 7.379], [3.164, 0.388, 8.44], [6.569, 6.514, 3.075], [8.996, 9.092, 2.22], [5.694, 7.612, 7.083], [2.052, 0.529, 10.908], [2.906, 5.82, 8.075], [1.222, 5.557, 6.046], [1.799, 7.018, 1.946], [3.58, 8.826, 0.613], [6.337, 10.681, 0.514], [6.157, 10.171, 7.385], [10.562, 9.063, 8.186], [5.97, 1.209, 9.117], [7.217, 4.616, 4.268], [4.393, 6.855, 2.147], [1.207, 3.183, 9.339], [8.165, 8.68, 7.036], [3.375, 7.173, 5.854]], "Si": [[7.858, 3.486, 3.342], [6.889, 0.623, 7.924], [6.421, 1.186, 10.695], [4.052, 1.17, 4.3], [0.372, 4.803, 4.896], [2.753, 0.709, 6.93], [2.723, 5.823, 6.466], [0.609, 10.802, 0.254], [8.208, 1.265, 5.426], [9.783, 8.607, 6.851], [9.603, 5.579, 7.053], [10.831, 8.26, 9.575], [2.602, 6.95, 9.214], [4.939, 7.465, 5.618], [9.086, 1.303, 9.572], [10.653, 3.666, 9.263], [9.453, 4.976, 0.971], [3.192, 7.363, 1.17], [10.899, 0.121, 5.643], [4.104, 3.224, 6.222], [1.132, 2.046, 3.575], [6.729, 8.667, 7.784]], "Zn": [[6.267, 5.466, 7.265], [4.505, 4.833, 10.862], [6.896, 0.366, 2.569], [9.845, 2.015, 1.546], [5.513, 8.99, 10.901], [8.404, 7.775, 1.073], [2.617, 1.996, 9.624], [7.969, 6.601, 9.535], [5.874, 10.224, 5.03], [2.851, 9.888, 9.831]]}}, "structure_relaxed_by_dft": {"cubic_cell_side_angstrom": 10.894, "positions_angstrom": {"B": [[9.536, 10.254, 2.04], [0.701, 6.242, 2.316], [6.452, 5.714, 4.139], [5.751, 7.069, 2.118], [5.798, 3.131, 1.554], [4.92, 3.957, 8.72]], "O": [[8.964, 3.976, 2.244], [10.074, 7.039, 6.621], [0.415, 0.711, 4.196], [9.78, 4.737, 5.625], [8.065, 5.726, 7.663], [8.783, 0.535, 2.1], [3.191, 6.348, 10.686], [9.393, 7.792, 10.159], [8.291, 0.218, 8.625], [5.236, 8.561, 4.554], [10.302, 0.743, 10.434], [6.381, 7.783, 1.164], [2.733, 1.689, 3.557], [0.548, 5.72, 3.568], [0.87, 3.292, 4.579], [3.292, 8.306, 8.82], [10.359, 9.466, 5.602], [4.015, 3.399, 9.532], [0.984, 7.037, 9.384], [8.163, 5.799, 0.424], [6.737, 2.632, 2.49], [7.55, 0.049, 4.599], [5.463, 2.229, 0.573], [7.163, 1.615, 6.656], [5.644, 5.056, 9.13], [0.748, 9.328, 10.427], [0.627, 2.412, 2.097], [7.954, 1.8, 10.656], [5.713, 6.021, 5.265], [5.114, 0.343, 3.411], [10.394, 4.946, 8.284], [3.716, 0.2, 5.63], [0.009, 10.451, 1.722], [1.242, 0.25, 6.648], [10.59, 6.005, 1.407], [4.81, 2.465, 4.966], [10.015, 3.914, 10.782], [3.539, 4.624, 5.732], [9.575, 2.533, 8.671], [8.524, 2.461, 4.377], [2.901, 2.329, 6.801], [6.709, 8.261, 9.317], [5.309, 4.355, 1.594], [9.613, 0.958, 6.161], [5.206, 3.594, 7.369], [3.186, 0.374, 8.428], [6.565, 6.501, 3.066], [8.974, 9.065, 2.235], [5.671, 7.608, 7.062], [2.059, 0.534, 0.002], [2.902, 5.794, 8.06], [1.209, 5.533, 6.037], [1.782, 7.019, 1.941], [3.563, 8.828, 0.616], [6.326, 10.668, 0.507], [6.139, 10.165, 7.362], [10.53, 9.051, 8.164], [5.957, 1.23, 9.093], [7.195, 4.596, 4.271], [4.385, 6.849, 2.141], [1.217, 3.185, 9.325], [8.139, 8.67, 7.005], [3.349, 7.162, 5.839]], "Si": [[7.846, 3.472, 3.344], [6.878, 0.636, 7.906], [6.408, 1.202, 10.672], [4.061, 1.161, 4.279], [0.36, 4.786, 4.88], [2.769, 0.695, 6.916], [2.711, 5.804, 6.451], [0.617, 10.781, 0.271], [8.212, 1.261, 5.42], [9.757, 8.591, 6.824], [9.574, 5.562, 7.035], [10.801, 8.245, 9.552], [2.6, 6.931, 9.194], [4.912, 7.459, 5.599], [9.074, 1.299, 9.555], [10.635, 3.661, 9.243], [9.42, 4.968, 0.964], [3.179, 7.361, 1.175], [10.891, 0.116, 5.63], [4.105, 3.216, 6.204], [1.137, 2.036, 3.55], [6.707, 8.658, 7.764]], "Zn": [[6.246, 5.444, 7.229], [4.475, 4.82, 10.878], [6.894, 0.328, 2.557], [9.806, 2.034, 1.524], [5.495, 8.98, 10.869], [8.387, 7.779, 1.046], [2.622, 1.992, 9.615], [7.914, 6.563, 9.512], [5.874, 10.201, 5.048], [2.849, 9.865, 9.812]]}}, "run_times": ["melt and quench on the learned potential PET-MAD-S 1.6 (with VASP's single points, to correct its pressure), 6 runs (96 to 104 atoms): 7,016 to 9,313 s each on 4 vCPUs (AMD EPYC).", "r²SCAN+rVV10 relaxation in VASP, 6 runs (96 to 104 atoms): 486 to 4,423 s each on 16 vCPUs (AMD EPYC, Intel Xeon).", "r²SCAN response to a field in VASP, 4 runs (101 to 104 atoms): 1,166 to 2,249 s each on 16 vCPUs (AMD EPYC, Intel Xeon).", "r²SCAN+rVV10 force constants in VASP, 4 runs (101 to 104 atoms): 1,259 to 1,963 s each on 16 vCPUs (AMD EPYC).", "r²SCAN+rVV10 elastic constants in VASP, 6 runs (96 to 104 atoms): 2,059 to 3,776 s each on 16 vCPUs (AMD EPYC).", "HSE06 levels in VASP, 4 runs (101 to 104 atoms): 209 to 263 s each on 16 vCPUs (AMD EPYC).", "r²SCAN optical spectrum in VASP, 4 runs (101 to 104 atoms): 690 to 1,043 s each on 16 vCPUs (AMD EPYC, Intel Xeon).", "r²SCAN response to a field in VASP (again, by damped steps, as the Born charges had missed their sum rule), 2 runs (104 atoms): 3,146 to 3,441 s each on 16 vCPUs (AMD EPYC)."]}